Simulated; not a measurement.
{"formula": "Li3MnH7", "space_group": "Cm", "property": "relaxed structure and formation energy", "method": {"name": "r²SCAN", "program": "dft", "known_error": "On compounds other than oxides and halides in our tests, it missed measured formation enthalpies by 0.06 eV per atom and volumes by 1.6% on average. Its competing phases and elements may have used any of our builds. Put on one zero, their energies agreed within 0.13 meV per atom in nine of ten, but about one magnetic run in fifty ended in another state."}, "notes": ["A learned potential took the relaxation's first steps, and DFT finished it. No distortion of lower symmetry was looked for, except any that an order of spins or orbitals brings, so the crystal may be unstable against one.", "The hull is built from a list of measured and predicted phases of these elements, in the same method. Most of those were relaxed by a learned potential and then loosely by DFT, which in a few left the potential's cell as it was.", "In our tests the cohesive energies of 22 transition metals missed by 0.4 eV per atom on average, and a compound carries its elements' errors in proportion.", "The formation energy leaves out zero-point energy, which matters with so much hydrogen.", "A label such as Li1 counts that element's sites, in the structure's order.", "The formation energy is relative to bcc Li, antiferromagnetic δ-Mn (lower in r²SCAN than its usual form) and H₂ molecules.", "Our list of phases has no other structure of this formula, so none was compared.", "Its gap is called direct or indirect in the zone of the magnetic cell, which is twice as large as the crystal's primitive cell and folds its bands.", "r²SCAN can choose the wrong magnetic order, or give one to a crystal that really has none."], "caution": "Some of these results are doubtful; see the notes after them.", "values": {"formation_energy_eV_per_atom": -0.228, "energy_above_hull_meV_per_atom": 44, "cohesive_energy_eV_per_atom": 2.44, "band_gap_eV": 0.81, "gap_is_direct": true, "least_direct_gap_eV": 0.81, "density_g_per_cm3": 1.74, "volume_Å3_per_atom": 7.17, "magnetic_order": "antiferromagnetic", "kind_of_order_is_decided_in_this_method": true, "net_moment_μB_per_formula_unit": 0.0, "dimensions_of_bonding": 3, "is_polar": true, "nearest_neighbours_Å": {"Mn–H": 1.56, "Li–H": 1.82}, "neighbours": {"Li1": "7 H at 1.82 to 2.14 Å", "Li2": "7 H at 1.90 to 2.26 Å", "Mn": "7 H at 1.56 to 1.63 Å [MnH₇ pentagonal bipyramid]", "H1, H3 and H4": "1 Mn at 1.56 to 1.63 Å and 3 Li at 1.86 to 2.17 Å", "H2": "1 Mn at 1.61 Å and 3 Li (1 at 1.82 and 2 at 2.05 Å)", "H5": "1 Mn at 1.57 Å and 3 Li (1 at 2.00, 1 at 2.02 and 1 at 2.26 Å)"}, "shortest_distances_of_other_pairs_Å": {"Li–Li": 2.76, "Li–Mn": 2.79}, "lowest_mixture_of_other_formulas": [{"formula": "LiMnH3", "space_group": "Pmmn", "share_of_atoms": 0.455, "formation_energy_eV_per_atom": -0.224, "structure_is_from": "Alexandria"}, {"formula": "LiH", "space_group": "Fm-3m", "share_of_atoms": 0.364, "formation_energy_eV_per_atom": -0.468, "structure_is_from": "the Materials Project"}, {"formula": "H2", "share_of_atoms": 0.182}], "energy_above_that_mixture_meV_per_atom": 44}, "structure": {"cell": {"a": 6.711, "b": 7.02, "c": 4.691, "beta": 134.5}, "sites": [["Li", "2a", 0, 0, 0], ["Li", "4b", 0.0331, 0.2686, 0.5139], ["Mn", "2a", 0.5155, 0, 0.9782], ["H", "2a", 0.2164, 0, 0.8329], ["H", "2a", 0.3454, 0, 0.5104], ["H", "2a", 0.6886, 0, 0.4516], ["H", "4b", 0.2353, 0.3709, 0.0489], ["H", "4b", 0.447, 0.2171, 0.9539]], "relaxed_in": "r²SCAN", "before_relaxation": {"source": "a calculated one from the Alexandria database", "space_group": "Cm", "cell": {"a": 6.646, "b": 6.901, "c": 4.692, "beta": 134.23}, "sites": [["Li", "2a", 0, 0, 0], ["Li", "4b", 0.0271, 0.2644, 0.5117], ["Mn", "2a", 0.5131, 0, 0.9817], ["H", "2a", 0.2142, 0, 0.8464], ["H", "2a", 0.3372, 0, 0.5123], ["H", "2a", 0.6919, 0, 0.4556], ["H", "4b", 0.2341, 0.3712, 0.0417], ["H", "4b", 0.4455, 0.222, 0.9632]]}}, "notes_on_the_results": {"notes": ["Through its 7 H, Li1 shares faces with 2 Li, edges with 2 Li and 1 Mn, and corners with 4 Li and 5 Mn. Through its 7 H, Li2 shares a face with 1 Li, edges with 4 Li and 3 Mn, and corners with 3 Li and 1 Mn. Through its 7 H, Mn shares edges with 7 Li, and corners with 7 Li.", "The relaxed crystal is itself among the listed phases, one from Alexandria.", "A non-collinear magnetic order, of which none was calculated, is likely to be lower.", "Without a U, the gap in r²SCAN of a compound with moments on an open d shell can be several times too narrow."]}, "run_times": {"relaxation_and_ground_state": ["The learned potential PET-OMat, first guess at the structure, which DFT may not use (11 atoms): 11 s on 4 vCPUs (AMD EPYC).", "r²SCAN single point, 12 runs: from 6 s (11 atoms, 150 k-points, light settings) to 19 s (22 atoms, 72 k-points, spin-polarised, light settings) on 4 vCPUs (Intel Xeon), summing to 2.3 min.", "r²SCAN single point, 7 runs (spin-polarised): from 7 s (22 atoms, 80 k-points, light settings) to 20 s (44 atoms, 50 k-points, light settings) on 16 vCPUs (Intel Xeon), summing to 82 s.", "r²SCAN relaxation (11 atoms, 252 k-points, spin-polarised, 7 steps): 17 s on 16 vCPUs (Intel Xeon).", "r²SCAN single point with band energies, 2 runs (22 atoms, 240 k-points, spin-polarised): 15 s (bands at 16 k-points) and 31 s (bands at 246 k-points) on 16 vCPUs (Intel Xeon).", "Together these used 49 vCPU-minutes."]}}